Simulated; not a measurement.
{"formula": "NiF3", "space_group": "C2/m", "property": "a calculation that gave no result", "of": {"calculation": "magnetocrystalline anisotropy", "settings": {"functional": "r2SCAN", "self-consistent": false}}, "method": {"name": "magnetocrystalline anisotropy, for the crystal as relaxed in r²SCAN+U+rVV10 (U = 2.4 eV on Ni)", "program": "dft"}, "notes": ["The remaining notes are on the crystal's structure and ground state.", "In our tests on five chlorides and bromides, the gap in r²SCAN with a U was up to 1.5 eV too narrow. We have tested no fluoride, whose gap may be several eV too narrow.", "r²SCAN+U+rVV10 can choose the wrong magnetic order, or give one to a crystal that really has none."], "caution": "The crystal's structure or ground state is in some doubt; see the notes after the results.", "structure": {"cell": {"a": 5.097, "b": 8.31, "c": 4.79, "beta": 114.58}, "sites": [["Ni", "4g", 0, 0.1675, 0], ["F", "4i", 0.2215, 0, 0.2314], ["F", "8j", 0.2472, 0.3189, 0.2284]], "relaxed_in": "r²SCAN+U+rVV10 (U = 2.4 eV on Ni)", "starting_structure": "a guess, made by putting other elements into a known structure and scaling its cell"}, "ground_state": {"method": "r²SCAN+U+rVV10", "program": "dft", "energy_above_hull_meV_per_atom": 79, "magnetic_order": "antiferromagnetic"}, "notes_on_the_results": {"notes": ["The anisotropy is not settled, since second variation couldn't be solved, and self-consistent runs alone aren't made for an order of so low a symmetry. The finest k-mesh has 90 points, with a smearing of 0.05 eV.", "The remaining notes are on the crystal's structure and ground state.", "The crystal lies 79 meV per atom above another structure of this formula, one from the Materials Project in space group R-3."]}, "run_times": {"this_calculation": ["r²SCAN single point with force-theorem magnetic anisotropy, stopped by an error (16 atoms, 60 k-points, spin-polarised): 18 s on 16 vCPUs (Intel Xeon).", "r²SCAN single point, 2 runs (16 atoms, spin-polarised): 39 s (90 k-points) and 56 s (60 k-points) on 4 vCPUs.", "pymatgen, Ewald sums of magnetic dipoles: 1 s on 4 vCPUs (Intel Xeon).", "Together these used 11 vCPU-minutes."]}}